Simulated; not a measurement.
{"formula": "NaBa4Am3O12", "space_group": "Im-3m", "property": "magnetic ground state among collinear orders", "method": {"name": "r²SCAN", "program": "dft", "known_error": "On compounds of Ce, Yb and the actinides in our tests, it told rightly whether a magnet has a net moment or is an antiferromagnet in 29 of 41, and gave moments to 30 of 43 that have no magnetic order."}, "notes": ["The moments are spins alone, and a site's is that within a sphere whose radius is about 0.4 of its atom's shortest bond.", "A label such as O2 counts that element's sites, in the structure's order.", "The values with spin–orbit coupling rest on a further run, with no atom moved and the spins started along c. All the others leave it out.", "Nearly all the compounds of Am from which the hull is built are copies of like elements' compounds, so a missing competing phase is likelier than usual.", "A partly filled 5f shell has several states in r²SCAN, and a calculation can end in one that is up to 0.1 eV per atom above the lowest, with another gap and another ranking of the magnetic orders. In our tests against measurement, r²SCAN bound trivalent americium too weakly, by about 0.8 eV for each Am atom, and tetravalent by 0.4. So it can make americium divalent where it really isn't.", "The moments on americium are the spins alone, without the orbital moment, which opposes the spin and is usually as large or larger. The real moments on americium, and their order, may be quite different, or they may vanish.", "The fillings of the 5f orbitals in these states weren't compared, so some of the difference between them may not be a coupling of the spins.", "r²SCAN puts the filled 5f levels of americium too high and the empty ones too low, so the real gap may be much wider than r²SCAN's, as it was by 1.5 to 2 eV in our tests of three dioxides.", "With spin–orbit coupling a gap in r²SCAN is usually too narrow, so it needn't be nearer the real one than the gap without."], "caution": "Some of these results are doubtful; see the notes after them.", "structure": {"cell": {"a": 8.656}, "sites": [["Na", "2a", 0, 0, 0], ["Ba", "8c", 0.25, 0.25, 0.25], ["Am", "6b", 0, 0.5, 0.5], ["O", "12d", 0.25, 0, 0.5], ["O", "12e", 0.2695, 0, 0]], "relaxed_in": "r²SCAN", "starting_structure": "a guess, made by putting other elements into another crystal's structure, with its cell estimated from like compounds, by learned potentials and a fit to DFT's volumes"}, "values": {"magnetic_order": "antiferromagnetic", "kind_of_order_is_decided_in_this_method": true, "net_moment_μB_per_formula_unit": 0.0, "site_moments_μB": {"Am": [3.76, -3.76], "O2": [0.14, -0.14]}, "with_spin_orbit": {"sizes_of_spin_moments_μB": {"Am": 3.56}}, "without_it_on_the_same_k_points": {"sizes_of_spin_moments_μB": {"Am": 3.76}}, "list_of_orders": [{"order": "the ground state's order (spins opposed in all of the Am–Am pairs at 4.33 Å)", "energy_meV_per_magnetic_atom": -56}, {"order": "spins opposed in 2/3 of the Am–Am pairs at 4.33 Å", "energy_meV_per_magnetic_atom": -39}, {"order": "spins opposed in 1/3 of the Am–Am pairs at 4.33 Å", "energy_meV_per_magnetic_atom": -20}, {"order": "parallel spins", "energy_meV_per_magnetic_atom": 0}]}, "ground_state": {"method": "r²SCAN", "program": "dft", "energy_above_hull_meV_per_atom": 0}, "notes_on_the_results": {"notes": ["By their coarse meshes of k-points, the list's energies can be several meV off.", "Spins are opposed in all of the Am–Am pairs at 4.33 Å and in none at 6.12 Å. The spins form alternating (111) layers, 2.5 Å apart. The pairs that O bridges at over 140° are Am–O–Am at 4.33 Å (180°), all opposed.", "This is the lowest state found from four collinear starts. The list's distances and energies, per Am, are from rougher runs with fewer k-points, on the structure relaxed from parallel spins. With the full k-points, and relaxed only where that promised a gain, this state lies 56 meV per Am below parallel spins. Relaxing this order promised next to no gain, so its structure is the one to which the parallel start relaxed.", "The ground state's band edges weren't searched for again with spin–orbit coupling, so its gap with that may be too wide."]}}